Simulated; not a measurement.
{"material": "amorphous SiO₂/largely crystalline HfO₂ with an oxide layer of 75% P and 25% Ge", "family": "dipole layers between amorphous silica and largely crystalline hafnia", "design": {"dopant": "P", "codopant": "Ge", "share": 25}, "added_cations_1e14_per_cm2": {"Ge": 1.81, "P": 5.44}, "method": "Learned potentials made this structure. NEP89 quenched the two films, and PET-MAD relaxed them, and then, with every mass set to 25 u, melted the middle of the stack at 5000 K, held it at 3200 K for 4.5 ps, cooled it to 1400 K in 9 ps and then to 100 K, and relaxed it. r²SCAN at 500 eV (PAW, Γ point, dipole correction) then relaxed it for up to 12 steps, towards 0.12 eV/Å. Atoms tagged 0 stayed where the potentials put them, and those tagged 2 moved as one body. The undoped stacks' and crystalline oxides' values were calculated beforehand in the DFT code, with the same PAW files. A threshold shift is the vacuum step of a blank, which is the same stack with a layer of HfO₂, less this stack's. In trials with P alone, no chain of bonds joined the silica to the hafnia in 3 of 16 cells. The shift of such a cell is that of two separate faces with the oxide between them, and not of a bonded gate stack.", "check_against_measurements": "This method missed its check: for six elements, differences between mean shifts were 0.32 V off, where 0.25 was allowed and predicting no change gives 0.44. That supports a large change's direction, and not its size. The other quantities are unchecked. No measured shift was compared for Ge. No measured shift was compared for P.", "limits": "There is no silicon channel, gate metal or fixed charge, and the layer was put at the interface by hand. The potentials have no explicit long-range electrostatics. PET-MAD's energies favour large dipoles more than r²SCAN's do, so it probably exaggerates differences between layers. The slab's free faces can set its gap. The melt's height is fixed by an assumed volume for each oxide, which the added thickness mostly repeats.", "note": "This is one small glass. Its step scatters from glass to glass by 0.6 to 1.2 V, depending on the layer, so only the mean of many is a prediction. A state's shares are as the DFT code divides it among the atoms, and another division would give other shares.", "zero_of_the_shifts": "The blank only adds HfO₂ to HfO₂, which should shift nothing, yet its vacuum step lies 0.26 ± 0.05 V from that of the stack with no layer, for an unknown cause. So the zero of these shifts is unsure by about that much, and those from the blank were mostly more negative than the measured ones. This layer's mean shift is negative from the blank and positive from the stack with no layer, so the calculation doesn't show which way it moves a threshold.", "threshold_shift_of_all_cells_V": {"mean": -0.185, "standard_error": 0.107, "cells": 119, "mean_from_the_stack_with_no_layer": 0.08}, "r2SCAN": {"vacuum_step_hafnia_less_silica_eV": 0.2, "slab_gap_eV": 3.937, "highest_filled_state_shares": {"Si": 0.0, "O": 0.96, "Hf": 0.04, "Ge": 0.0, "P": 0.0}, "lowest_empty_state_shares": {"Si": 0.17, "O": 0.69, "Hf": 0.06, "Ge": 0.07, "P": 0.01}, "threshold_shift_V": -2.041, "largest_force_left_eV_per_angstrom": 0.106, "dopants": {"Ge": {"effective_coordination_number": 3.97, "oxygen_bond_angstrom": 1.767, "share_of_its_oxygens_on_Si": 0.25, "share_of_its_oxygens_on_Hf": 0.5}, "P": {"effective_coordination_number": 3.9, "oxygen_bond_angstrom": 1.536, "share_of_its_oxygens_on_Si": 0.23, "share_of_its_oxygens_on_Hf": 0.5}}, "Si_O_Si_bridges": 44, "oxygens_on_one_Si": 8, "O_O_bonds": 0}, "structure_from_the_learned_potentials": {"cell_angstrom": [10.5, 10.5, 30.0], "elements": "Si O O O O Si Si O O O Si O Si O O Si Si O Si Si O O O O O O O Si O O Si O O O O O O O Si O Si Si O O Si O Si O O O O Si O O O O Si O O O Si O O Si O O Si O O Si Si Si O O O O Hf O O Hf Hf O O O O O Hf O O O O O Hf O O O Hf O O O O O O Hf O O Hf Hf Hf O O O O O Hf O O Hf Hf Hf O O Hf O O Hf O O O O Hf Hf O O Hf O Hf O Hf Hf O Hf Hf O O Ge O O O O O P P O O P O P O O P O O O O O O P O O Ge", "tags": "111110100100100011010101010011010011110010011010100100100001111001011011112111211211121112121122212211112122121221111112222221212122112222122222111111111111111111111111111", "positions_angstrom": [[7.076, 1.718, 14.839], [7.32, 9.033, 12.261], [5.346, 8.848, 9.809], [2.104, 3.165, 17.875], [7.992, 5.239, 15.432], [1.683, 9.349, 5.845], [9.197, 6.84, 9.535], [3.358, 4.165, 8.441], [4.925, 0.256, 5.602], [8.465, 8.133, 10.138], [9.61, 0.079, 6.029], [5.833, 0.377, 8.069], [2.946, 1.811, 11.443], [0.012, 7.313, 8.721], [5.95, 8.423, 5.273], [5.747, 9.278, 8.339], [8.336, 1.697, 9.877], [3.081, 1.929, 14.929], [7.364, 8.308, 6.117], [8.117, 3.217, 12.398], [2.105, 6.207, 7.688], [9.646, 3.705, 12.224], [8.967, 1.576, 5.851], [7.985, 1.14, 15.998], [4.511, 8.769, 7.394], [5.903, 6.938, 11.294], [7.072, 8.589, 7.701], [4.584, 9.181, 5.8], [7.76, 0.192, 10.181], [1.508, 1.104, 11.771], [1.116, 0.447, 8.15], [4.03, 1.0, 12.345], [8.209, 4.13, 6.541], [3.106, 8.949, 5.122], [1.117, 5.302, 12.688], [1.91, 5.199, 10.371], [7.599, 2.719, 10.944], [2.854, 3.325, 12.007], [8.014, 2.541, 6.773], [8.266, 6.064, 8.442], [10.103, 5.252, 12.193], [0.682, 6.831, 7.317], [0.907, 7.991, 6.238], [9.832, 9.901, 11.591], [6.378, 7.769, 12.62], [1.533, 2.036, 8.135], [8.346, 9.447, 11.059], [8.243, 2.182, 8.345], [3.665, 5.729, 12.481], [2.145, 10.183, 7.157], [6.48, 2.259, 6.366], [0.344, 0.463, 10.869], [10.131, 0.107, 7.587], [10.202, 5.732, 6.661], [7.982, 2.126, 13.553], [7.892, 6.78, 5.948], [8.597, 5.654, 6.892], [3.987, 2.076, 7.175], [8.492, 9.428, 5.71], [9.652, 5.913, 10.794], [2.437, 4.851, 11.895], [4.009, 6.422, 9.391], [9.909, 1.654, 10.277], [5.31, 1.259, 6.807], [0.48, 10.253, 5.151], [3.387, 1.913, 9.872], [3.064, 2.584, 8.373], [1.14, 10.292, 9.625], [4.975, 8.005, 13.4], [2.675, 5.5, 9.008], [4.646, 7.504, 10.371], [3.635, 7.331, 12.791], [0.682, 1.037, 16.343], [5.491, 10.333, 19.105], [1.942, 9.273, 23.064], [8.214, 9.794, 18.564], [6.619, 8.556, 18.366], [7.115, 5.39, 21.212], [8.94, 9.273, 23.063], [3.508, 9.656, 19.441], [1.772, 6.623, 20.774], [3.692, 8.947, 24.877], [2.272, 8.271, 19.942], [0.217, 5.332, 21.199], [8.857, 4.259, 19.706], [1.938, 1.3, 22.863], [2.476, 1.529, 16.842], [9.94, 6.249, 18.757], [3.648, 5.757, 21.163], [5.441, 4.021, 23.063], [7.222, 10.308, 21.265], [8.942, 4.025, 23.066], [5.47, 6.603, 20.733], [4.884, 7.935, 19.345], [3.691, 1.254, 24.817], [0.19, 6.506, 24.828], [3.693, 10.386, 23.346], [6.189, 2.996, 15.433], [7.191, 6.505, 24.822], [1.942, 4.025, 23.061], [10.007, 1.358, 18.772], [10.095, 7.95, 20.822], [3.857, 10.478, 21.192], [5.589, 1.076, 20.711], [0.194, 3.695, 24.876], [7.449, 7.792, 20.224], [5.441, 7.801, 24.453], [0.19, 10.388, 23.347], [6.951, 3.818, 19.711], [7.19, 3.695, 24.878], [9.748, 4.325, 17.158], [0.19, 8.949, 24.876], [8.939, 1.301, 22.866], [4.555, 2.703, 19.853], [3.666, 4.165, 18.907], [5.434, 5.217, 19.306], [1.989, 5.321, 19.214], [8.852, 9.482, 20.471], [8.984, 6.263, 20.616], [8.94, 7.801, 24.454], [8.942, 6.552, 22.869], [3.692, 6.505, 24.825], [5.44, 2.55, 24.452], [5.439, 1.3, 22.866], [0.191, 1.255, 24.819], [0.266, 4.202, 18.878], [7.189, 8.946, 24.877], [9.924, 6.971, 16.128], [5.439, 6.548, 22.869], [5.927, 0.748, 14.248], [8.941, 2.55, 24.452], [1.94, 7.802, 24.457], [4.715, 1.662, 17.008], [7.052, 2.388, 20.905], [0.191, 5.14, 23.354], [5.442, 9.272, 23.061], [3.692, 5.139, 23.352], [7.192, 1.254, 24.824], [9.473, 0.368, 17.039], [7.192, 5.137, 23.351], [1.94, 6.552, 22.872], [1.941, 2.55, 24.449], [7.192, 10.388, 23.35], [3.691, 3.696, 24.877], [9.339, 6.023, 13.42], [4.208, 0.952, 14.087], [0.887, 2.648, 20.288], [0.109, 0.201, 20.863], [3.31, 9.915, 17.247], [1.989, 5.857, 15.744], [3.81, 9.843, 14.837], [2.288, 7.217, 15.355], [5.543, 2.932, 16.87], [9.476, 9.363, 15.54], [1.926, 0.64, 19.094], [10.362, 8.414, 16.324], [7.534, 6.878, 17.611], [4.172, 9.202, 16.178], [7.349, 4.568, 13.022], [5.615, 9.054, 16.559], [7.953, 5.64, 14.013], [4.602, 4.127, 17.065], [3.429, 8.023, 11.349], [1.322, 8.404, 15.701], [2.44, 7.562, 13.839], [0.017, 9.024, 17.695], [6.719, 2.999, 17.854], [0.655, 1.226, 19.816], [3.644, 7.708, 16.054], [7.116, 6.9, 13.776], [8.964, 5.906, 17.203]]}, "structure_after_r2SCAN": {"cell_angstrom": [10.5, 10.5, 30.0], "elements": "Si O O O O Si Si O O O Si O Si O O Si Si O Si Si O O O O O O O Si O O Si O O O O O O O Si O Si Si O O Si O Si O O O O Si O O O O Si O O O Si O O Si O O Si O O Si Si Si O O O O Hf O O Hf Hf O O O O O Hf O O O O O Hf O O O Hf O O O O O O Hf O O Hf Hf Hf O O O O O Hf O O Hf Hf Hf O O Hf O O Hf O O O O Hf Hf O O Hf O Hf O Hf Hf O Hf Hf O O Ge O O O O O P P O O P O P O O P O O O O O O P O O Ge", "tags": "111110100100100011010101010011010011110010011010100100100001111001011011112111211211121112121122212211112122121221111112222221212122112222122222111111111111111111111111111", "positions_angstrom": [[6.627, 1.936, 14.932], [7.215, 9.095, 12.228], [5.332, 8.855, 9.799], [1.604, 3.37, 17.906], [7.66, 5.155, 15.282], [1.683, 9.349, 5.845], [9.199, 6.819, 9.55], [3.358, 4.165, 8.441], [4.925, 0.256, 5.602], [8.482, 8.101, 10.199], [9.61, 0.079, 6.029], [5.833, 0.377, 8.069], [2.894, 1.892, 11.443], [0.012, 7.313, 8.721], [5.95, 8.423, 5.273], [5.747, 9.278, 8.339], [8.258, 1.699, 9.882], [2.669, 2.023, 14.917], [7.364, 8.308, 6.117], [7.779, 3.273, 12.367], [2.105, 6.207, 7.688], [9.352, 3.653, 12.307], [8.967, 1.576, 5.851], [7.624, 1.494, 16.077], [4.511, 8.769, 7.394], [5.775, 6.983, 11.345], [7.072, 8.589, 7.701], [4.584, 9.181, 5.8], [7.739, 0.163, 10.13], [1.43, 1.23, 11.74], [1.116, 0.447, 8.15], [3.901, 1.079, 12.416], [8.209, 4.13, 6.541], [3.106, 8.949, 5.122], [0.924, 5.168, 12.656], [1.874, 5.278, 10.36], [7.42, 2.69, 10.89], [2.861, 3.426, 11.952], [8.014, 2.541, 6.773], [8.266, 6.064, 8.442], [9.9, 5.166, 12.205], [0.682, 6.831, 7.317], [0.907, 7.991, 6.238], [9.78, 9.95, 11.602], [6.216, 7.885, 12.637], [1.533, 2.036, 8.135], [8.307, 9.45, 11.068], [8.243, 2.182, 8.345], [3.439, 5.878, 12.562], [2.145, 10.183, 7.157], [6.48, 2.259, 6.366], [0.278, 0.527, 10.876], [10.131, 0.107, 7.587], [10.202, 5.732, 6.661], [7.412, 2.274, 13.548], [7.892, 6.78, 5.948], [8.597, 5.654, 6.892], [3.987, 2.076, 7.175], [8.492, 9.428, 5.71], [9.598, 5.799, 10.745], [2.314, 4.916, 11.91], [4.016, 6.418, 9.369], [9.824, 1.704, 10.296], [5.31, 1.259, 6.807], [0.48, 10.253, 5.151], [3.376, 1.925, 9.876], [3.064, 2.584, 8.373], [1.092, 10.337, 9.64], [4.782, 8.18, 13.352], [2.675, 5.5, 9.008], [4.583, 7.531, 10.356], [3.437, 7.499, 12.746], [0.226, 1.209, 16.311], [5.021, 10.552, 19.103], [1.408, 9.458, 23.089], [7.822, 9.969, 18.622], [6.152, 8.774, 18.418], [6.565, 5.583, 21.239], [8.406, 9.458, 23.087], [3.024, 9.857, 19.452], [1.198, 6.854, 20.802], [3.158, 9.132, 24.902], [1.808, 8.472, 19.973], [-0.314, 5.48, 21.207], [8.298, 4.532, 19.688], [1.403, 1.485, 22.887], [1.993, 1.748, 16.854], [9.495, 6.529, 18.858], [3.111, 5.954, 21.181], [4.907, 4.206, 23.088], [6.687, 10.477, 21.29], [8.408, 4.21, 23.091], [4.917, 6.794, 20.768], [4.419, 8.169, 19.402], [3.156, 1.439, 24.842], [-0.344, 6.691, 24.852], [3.158, 10.571, 23.371], [5.642, 3.181, 15.444], [6.657, 6.69, 24.847], [1.408, 4.21, 23.086], [9.574, 1.688, 18.727], [9.633, 8.125, 20.925], [3.346, 10.672, 21.195], [5.098, 1.276, 20.739], [-0.34, 3.88, 24.901], [6.972, 7.989, 20.247], [4.906, 7.985, 24.478], [-0.344, 10.573, 23.372], [6.408, 4.033, 19.728], [6.656, 3.88, 24.903], [9.322, 4.588, 17.239], [-0.344, 9.133, 24.901], [8.404, 1.486, 22.891], [4.067, 2.935, 19.897], [3.149, 4.384, 18.953], [4.903, 5.451, 19.307], [1.472, 5.532, 19.254], [8.353, 9.649, 20.571], [8.452, 6.452, 20.686], [8.406, 7.986, 24.478], [8.408, 6.737, 22.893], [3.158, 6.69, 24.85], [4.906, 2.734, 24.477], [4.904, 1.485, 22.891], [-0.344, 1.44, 24.844], [-0.226, 4.386, 18.99], [6.655, 9.131, 24.902], [9.368, 7.161, 16.081], [4.904, 6.733, 22.894], [5.546, 0.802, 14.532], [8.407, 2.734, 24.477], [1.406, 7.987, 24.481], [4.194, 1.892, 17.079], [6.577, 2.565, 20.874], [-0.343, 5.325, 23.378], [4.908, 9.456, 23.085], [3.158, 5.323, 23.376], [6.658, 1.438, 24.848], [9.04, 0.565, 17.066], [6.657, 5.322, 23.376], [1.406, 6.737, 22.896], [1.407, 2.734, 24.473], [6.658, 10.572, 23.374], [3.157, 3.88, 24.901], [9.104, 6.043, 13.331], [3.861, 1.043, 14.176], [0.426, 2.837, 20.357], [-0.423, 0.408, 20.8], [2.777, 10.106, 17.231], [1.362, 6.061, 15.345], [3.38, 9.923, 14.819], [1.708, 7.441, 15.096], [5.008, 3.167, 16.89], [8.828, 9.571, 15.504], [1.434, 0.851, 19.081], [9.807, 8.615, 16.151], [7.075, 7.083, 17.624], [3.604, 9.309, 16.201], [7.068, 4.716, 12.8], [5.015, 9.059, 16.639], [7.693, 5.673, 13.917], [4.061, 4.356, 17.069], [3.317, 8.08, 11.24], [0.643, 8.587, 15.266], [2.154, 7.853, 13.651], [-0.347, 9.2, 17.498], [6.19, 3.26, 17.857], [0.172, 1.448, 19.805], [2.918, 7.882, 16.056], [6.929, 6.999, 13.776], [8.562, 6.169, 17.34]]}, "run_times": ["melt and quench of 2 cells with the learned potential PET-MAD, 64 runs (171 atoms): 2,592 to 8,457 s each on 4 vCPUs (AMD EPYC, Intel Xeon).", "r²SCAN relaxation, 127 runs (171 atoms): 116 to 1,870 s each on 16 vCPUs (AMD EPYC, Intel Xeon).", "HSE06 single point, 4 runs (171 atoms): 499 to 594 s each on 16 vCPUs (AMD EPYC)."]}